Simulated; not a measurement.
{"formula": "SrNi2Rh3", "space_group": "P6/mmm", "property": "relaxed structure and formation energy", "method": {"name": "r²SCAN", "program": "dft", "known_error": "On magnetic metals in our tests, it missed measured formation enthalpies by 0.08 eV per atom and volumes by 2% on average. Its competing phases and elements may have used any of our builds. Put on one zero, their energies agreed within 0.13 meV per atom in nine of ten, but about one magnetic run in fifty ended in another state."}, "notes": ["A learned potential took the relaxation's first steps, and DFT finished it. No distortion of lower symmetry was looked for, except any that an order of spins or orbitals brings, so the crystal may be unstable against one.", "The hull is built from a list of measured and predicted phases of these elements, in the same method. Most of those were relaxed by a learned potential and then loosely by DFT, which in a few left the potential's cell as it was.", "In our tests the cohesive energies of 22 transition metals missed by 0.4 eV per atom on average, and a compound carries its elements' errors in proportion.", "The states at the Fermi level are averaged over about 0.1 eV.", "The formation energy is relative to fcc Sr (ferromagnetic in r²SCAN, unlike the real metal; the moments lower that metal by about 8 meV per Sr atom), ferromagnetic fcc Ni and fcc Rh.", "Our list of phases has no other structure of this formula, so none was compared."], "caution": "Some of these results are doubtful; see the notes after them.", "values": {"formation_energy_eV_per_atom": -0.082, "energy_above_hull_meV_per_atom": 58, "cohesive_energy_eV_per_atom": 4.65, "band_gap_eV": 0.0, "states_at_fermi_level_per_eV_per_atom": 1.03, "unenhanced_sommerfeld_coefficient_mJ_per_K2_per_mol_of_atoms": 2.43, "density_g_per_cm3": 8.85, "volume_Å3_per_atom": 16.06, "magnetic_order": "antiferromagnetic", "kind_of_order_is_decided_in_this_method": false, "net_moment_μB_per_formula_unit": 0.0, "dimensions_of_bonding": 3, "is_polar": false, "nearest_neighbours_Å": {"Ni–Rh": 2.51, "Sr–Ni": 3.05}, "neighbours": {"Sr": "6 Ni at 3.05 Å and 12 Rh at 3.31 Å", "Ni": "6 Rh at 2.51 Å, 3 Sr at 3.05 Å and 3 Ni at 3.05 Å", "Rh": "4 Ni at 2.51 Å, 4 Rh at 2.64 Å and 4 Sr at 3.31 Å [icosahedron]"}, "shortest_distances_of_other_pairs_Å": {"Sr–Sr": 3.98}, "lowest_mixture_of_other_formulas": [{"formula": "SrRh2", "space_group": "Fd-3m", "share_of_atoms": 0.5, "formation_energy_eV_per_atom": -0.278, "structure_is_from": "the Materials Project"}, {"formula": "Ni4Rh", "space_group": "I4/m", "share_of_atoms": 0.417, "formation_energy_eV_per_atom": -0.002, "structure_is_from": "Alexandria"}, {"formula": "Rh", "share_of_atoms": 0.083}], "energy_above_that_mixture_meV_per_atom": 58}, "structure": {"cell": {"a": 5.289, "c": 3.977}, "sites": [["Sr", "1a", 0, 0, 0], ["Ni", "2c", "1/3", "2/3", 0], ["Rh", "3g", 0.5, 0, 0.5]], "relaxed_in": "r²SCAN", "before_relaxation": {"source": "a calculated one from the Alexandria database", "space_group": "P6/mmm", "cell": {"a": 5.337, "c": 4.042}, "sites": [["Sr", "1a", 0, 0, 0], ["Ni", "2c", "1/3", "2/3", 0], ["Rh", "3g", 0.5, 0, 0.5]]}}, "notes_on_the_results": {"notes": ["The magnetic order is undecided, since the lowest states are too close to rank with confidence. DFT often gives a metal weak moments that the real one lacks, so this one's may not be real."]}, "run_times": {"relaxation_and_ground_state": ["The learned potential PET-OMat, first guess at the structure, which DFT may not use (6 atoms): 10 s on 4 vCPUs (AMD EPYC).", "r²SCAN single point, 9 runs: from 9 s (6 atoms, 640 k-points, light settings) to 54 s (6 atoms, 640 k-points, spin-polarised, light settings) on 4 vCPUs (AMD EPYC), summing to 3.3 min.", "r²SCAN single point, 2 runs (12 atoms, 320 k-points, spin-polarised, light settings): 11 to 19 s each on 16 vCPUs (AMD EPYC).", "r²SCAN relaxation, 2 runs (6 atoms, 441 k-points, spin-polarised, 5 steps): 18 to 23 s each on 4 vCPUs (AMD EPYC).", "r²SCAN single point with band energies (6 atoms, 1,300 k-points, bands at 202 k-points, spin-polarised): 22 s on 16 vCPUs (AMD EPYC).", "Together these used 30 vCPU-minutes."]}}